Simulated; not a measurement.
{"formula": "CdZnSe2", "space_group": "Pmn2_1", "property": "surface energy and band edges", "of": {"face": "(0 1 0)", "terminations": ["Zn, with Se at 0.09 Å beneath it as cut", "CdSe, with CdSe at 1.43 Å beneath it as cut"]}, "method": {"name": "r²SCAN+rVV10 on a slab, with HSE06 for the band edges that are marked so", "program": "dft", "known_error": "In our tests on ten faces, ionisation energies were on average 0.4 eV off in HSE06 and 0.8 in r²SCAN, and up to 1.1 and 1.7 too low (MgO), and seven faces' affinities 0.3 and 0.4 eV off on average, and up to 0.9 and 1.2; the surface energy is untested."}, "notes": ["The band edges are the crystal's own, and leave out the face's states in the gap, which either side may hold.", "The cut breaks 3.6 Cd–Se (2.64 Å) and 3.6 Zn–Se (2.44 Å) bonds per nm², for the two new faces together.", "The slab's two sides differ, so its energy and stress are their means, and any pair of numbers is in the order of the terminations.", "The slab is bare and stoichiometric. A learned potential (PET-OMat) chose its cut and starting positions, from which r²SCAN+rVV10 relaxed it, with its middle held. A reconstruction may have been missed.", "The remaining notes are on the crystal's structure and ground state.", "The gap in r²SCAN+rVV10 is typically 20 to 30% too narrow, by our tests."], "values": {"mean_surface_energy_J_per_m2": 0.48, "ionisation_energy_eV": [5.95, 5.84], "electron_affinity_eV": [4.62, 4.52], "ionisation_energy_hse06_eV": [6.24, 6.13], "electron_affinity_hse06_eV": [4.39, 4.28], "filled_surface_states_above_valence_top_eV": 0.12, "mean_tensile_surface_stress_averaged_over_directions_N_per_m": 0.2, "outer_atoms_move_out_from_slab_middle_A": [{"Zn": -0.58}, {"Cd": -0.61, "Se": 0.25}]}, "structure": {"cell": {"a": 4.119, "b": 7.26, "c": 6.751}, "sites": [["Cd", "2a", 0, 0.0935, 0], ["Zn", "2a", 0, 0.4228, 0.4973], ["Se", "2a", 0, 0.1042, 0.6106], ["Se", "2a", 0, 0.4351, 0.1325]], "relaxed_in": "r²SCAN+rVV10", "starting_structure": "a calculated one from the Alexandria database", "slab": {"atoms": 24, "thickness_A": 21.8, "surface_cell": {"a": 4.12, "b": 6.75, "gamma": 90.0}}}, "ground_state": {"method": "r²SCAN+rVV10", "program": "dft", "energy_above_hull_meV_per_atom": 17, "magnetic_order": "none"}, "notes_on_the_results": {"notes": ["The remaining notes are on the crystal's structure and ground state.", "Another structure of this formula, one built by analogy in space group I-42d, lies 13 meV per atom below the crystal."]}, "run_times": {"this_property": ["The learned potential PET-OMat, first guess at the structure, which DFT may not use (8 atoms): 14 s on 4 vCPUs (AMD EPYC).", "The learned potential PET-OMat, screening and relaxations of candidate slabs, 3 runs (at most 128 atoms): from 24 s (1 face) to 2.6 min (13 faces) on 16 vCPUs (Intel Xeon), summing to 3.8 min.", "r²SCAN+rVV10 relaxation in a fixed cell, 6 runs (cell with vacuum): from 16 s (16 atoms, 12 k-points, 4 steps) to 49 s (40 atoms, 6 k-points, 6 steps) on 16 vCPUs (AMD EPYC), summing to 3.2 min.", "r²SCAN+rVV10 single point, 9 runs: from 13 s (8 atoms, 54 k-points) to 57 s (24 atoms, 9 k-points, cell with vacuum) on 4 vCPUs (AMD EPYC), summing to 4.4 min.", "r²SCAN+rVV10 single point, 4 runs (cell with vacuum): from 18 s (24 atoms, 15 k-points) to 25 s (40 atoms, 9 k-points) on 16 vCPUs (AMD EPYC), summing to 88 s.", "r²SCAN+rVV10 single point with band energies, 3 runs (cell with vacuum): from 49 s to 73 s (both of those: 40 atoms, 9 k-points, bands at 16 k-points) on 16 vCPUs (AMD EPYC), summing to 2.9 min.", "r²SCAN+rVV10 single point with band energies, 2 runs (8 atoms, bands at 1 k-point): 11 s (45 k-points) and 19 s (108 k-points) on 4 vCPUs (AMD EPYC).", "HSE06 single point (8 atoms, 108 k-points): 34 s on 16 vCPUs (AMD EPYC).", "HSE06 single point, 3 runs (cell with vacuum): from 2.7 min (16 atoms, 6 k-points) to 11 min (24 atoms, 4 k-points) on 16 vCPUs (AMD EPYC), summing to 21 min.", "Together these used 9.1 vCPU-hours.", "These runs were for 3 cuts of its faces together."]}}